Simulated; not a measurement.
{"material": "amorphous SiO₂/largely crystalline HfO₂ with an oxide layer of 50% Bi and 50% Rb", "family": "dipole layers between amorphous silica and largely crystalline hafnia", "design": {"dopant": "Rb", "codopant": "Bi", "share": 50}, "added_cations_1e14_per_cm2": {"Bi": 3.63, "Rb": 3.63}, "method": "Learned potentials made this structure. NEP89 quenched the two films, and PET-MAD relaxed them, and then, with every mass set to 25 u, melted the middle of the stack at 5000 K, held it at 3200 K for 4.5 ps, cooled it to 1400 K in 9 ps and then to 100 K, and relaxed it. r²SCAN at 500 eV (PAW, Γ point, dipole correction) then relaxed it for up to 12 steps, towards 0.12 eV/Å. Atoms tagged 0 stayed where the potentials put them, and those tagged 2 moved as one body. The undoped stacks' and crystalline oxides' values were calculated beforehand in the DFT code, with the same PAW files. A threshold shift is the vacuum step of a blank, which is the same stack with a layer of HfO₂, less this stack's.", "check_against_measurements": "This method missed its check: for six elements, differences between mean shifts were 0.32 V off, where 0.25 was allowed and predicting no change gives 0.44. That supports a large change's direction, and not its size. The other quantities are unchecked. No measured shift was compared for Bi. No measured shift was compared for Rb.", "limits": "There is no silicon channel, gate metal or fixed charge, and the layer was put at the interface by hand. The potentials have no explicit long-range electrostatics. PET-MAD's energies favour large dipoles more than r²SCAN's do, so it probably exaggerates differences between layers. The slab's free faces can set its gap. The melt's height is fixed by an assumed volume for each oxide, which the added thickness mostly repeats.", "note": "This is one small glass. Its step scatters from glass to glass by 0.6 to 1.2 V, depending on the layer, so only the mean of many is a prediction. A state's shares are as the DFT code divides it among the atoms, and another division would give other shares.", "zero_of_the_shifts": "The blank only adds HfO₂ to HfO₂, which should shift nothing, yet its vacuum step lies 0.26 ± 0.05 V from that of the stack with no layer, for an unknown cause. So the zero of these shifts is unsure by about that much, and those from the blank were mostly more negative than the measured ones.", "threshold_shift_of_all_cells_V": {"mean": -1.422, "standard_error": 0.084, "cells": 125, "mean_from_the_stack_with_no_layer": -1.171}, "r2SCAN": {"vacuum_step_hafnia_less_silica_eV": 0.842, "slab_gap_eV": 3.428, "highest_filled_state_shares": {"Si": 0.0, "O": 0.95, "Hf": 0.05, "Rb": 0.0, "Bi": 0.0}, "lowest_empty_state_shares": {"Si": 0.19, "O": 0.63, "Hf": 0.01, "Rb": 0.05, "Bi": 0.12}, "threshold_shift_V": -2.458, "largest_force_left_eV_per_angstrom": 0.112, "dopants": {"Bi": {"effective_coordination_number": 3.73, "oxygen_bond_angstrom": 2.188, "share_of_its_oxygens_on_Si": 0.31, "share_of_its_oxygens_on_Hf": 0.69}, "Rb": {"effective_coordination_number": 6.19, "oxygen_bond_angstrom": 2.968, "share_of_its_oxygens_on_Si": 0.62, "share_of_its_oxygens_on_Hf": 0.38}}, "Si_O_Si_bridges": 45, "oxygens_on_one_Si": 6, "O_O_bonds": 0}, "structure_from_the_learned_potentials": {"cell_angstrom": [10.5, 10.5, 29.0], "elements": "Si O Si O O O O O O Si O O O O Si Si O Si O Si O O O O Si O Si Si O O Si O O Si Si Si O O O Si O Si O O O Si Si Si Si O O O O O O O O O O O Si Si O O Si O O Si O O O O Hf O O O O O O O O O O O Hf Hf Hf O Hf O O O O O Hf Hf O O Hf O Hf O O O Hf O O O O Hf Hf O O Hf O O O O Hf Hf O O Hf Hf O O Hf O O Hf O O O Hf Hf O O O Hf O Hf O Hf O O O Rb O Bi O O Rb Rb O Bi O Bi O Rb Bi", "tags": "1110101011001010111000011000011000001001101011011110011011100010000111001111212221121112122211122121222212112221222121112112111221111221122122221111111111111111", "positions_angstrom": [[4.742, 9.604, 10.708], [10.253, 1.155, 10.043], [2.269, 8.526, 12.241], [9.895, 1.526, 5.965], [3.61, 2.094, 12.372], [2.95, 8.216, 5.243], [3.619, 8.649, 11.338], [3.954, 6.67, 8.668], [9.307, 3.432, 11.044], [9.531, 1.866, 11.327], [7.539, 0.433, 5.196], [5.524, 9.154, 5.168], [1.434, 7.271, 11.593], [8.316, 4.594, 7.608], [7.543, 10.164, 11.449], [4.426, 3.384, 8.491], [1.795, 0.71, 14.38], [7.021, 5.229, 8.414], [2.052, 2.276, 10.244], [0.412, 2.685, 6.508], [1.203, 8.597, 7.154], [1.874, 0.763, 8.132], [1.94, 2.366, 6.091], [6.422, 6.747, 8.029], [8.731, 9.062, 14.186], [10.326, 4.081, 5.943], [7.068, 9.426, 5.638], [8.041, 10.284, 8.238], [0.317, 2.795, 8.137], [5.476, 8.602, 9.664], [0.699, 0.303, 13.275], [9.375, 7.399, 7.188], [2.1, 6.208, 6.737], [9.219, 7.242, 5.571], [4.06, 9.236, 5.897], [2.875, 1.327, 6.942], [0.058, 1.661, 12.592], [3.12, 4.274, 8.162], [8.546, 5.795, 5.246], [8.589, 4.924, 11.189], [5.935, 10.082, 11.699], [1.636, 7.568, 5.964], [8.177, 9.177, 12.573], [5.764, 4.244, 8.137], [7.462, 5.193, 9.987], [3.558, 1.9, 10.792], [8.265, 1.59, 6.073], [5.12, 7.746, 8.34], [0.555, 6.814, 10.312], [4.513, 3.03, 10.077], [7.781, 9.979, 9.818], [0.289, 7.352, 5.038], [3.415, 0.221, 5.898], [9.866, 5.9, 10.859], [1.343, 9.872, 12.107], [9.588, 9.929, 7.902], [7.949, 5.157, 12.607], [4.006, 0.452, 10.208], [8.128, 1.162, 11.695], [7.849, 1.303, 7.652], [10.303, 8.498, 7.952], [2.657, 5.803, 8.212], [1.511, 5.921, 9.349], [7.112, 9.356, 7.27], [8.732, 4.411, 6.064], [4.313, 8.902, 7.448], [8.168, 8.371, 5.036], [0.988, 1.709, 9.138], [2.786, 8.24, 13.69], [0.009, 8.086, 9.496], [4.19, 2.051, 7.588], [7.878, 3.098, 5.572], [4.132, 9.861, 18.248], [0.437, 4.945, 16.459], [0.713, 5.972, 20.286], [2.963, 6.475, 15.677], [0.681, 4.324, 23.962], [4.11, 0.681, 20.286], [4.182, 4.324, 23.963], [0.682, 9.573, 23.963], [9.434, 1.914, 21.953], [4.144, 8.498, 19.846], [4.041, 3.163, 19.858], [7.682, 9.572, 23.962], [2.518, 4.676, 16.339], [4.536, 4.721, 18.716], [5.978, 7.531, 19.792], [4.183, 9.572, 23.963], [2.457, 7.246, 19.804], [5.933, 9.89, 22.143], [5.93, 1.917, 21.954], [9.433, 9.889, 22.142], [7.723, 8.614, 19.846], [4.229, 6.033, 20.326], [0.537, 4.668, 18.677], [2.431, 8.422, 23.534], [4.179, 7.132, 23.9], [4.371, 4.201, 16.841], [9.433, 3.173, 23.536], [0.685, 3.221, 20.13], [4.183, 5.757, 22.433], [7.684, 4.323, 23.964], [7.685, 7.131, 23.903], [4.184, 1.883, 23.91], [9.422, 7.466, 19.834], [2.432, 4.642, 22.144], [2.364, 0.585, 18.279], [2.494, 3.436, 14.728], [9.433, 4.637, 22.14], [5.933, 3.172, 23.536], [9.433, 8.422, 23.534], [7.667, 1.119, 20.202], [0.682, 7.131, 23.907], [4.184, 0.51, 22.437], [2.426, 7.168, 21.949], [2.522, 5.681, 18.398], [0.683, 1.882, 23.909], [2.224, 8.492, 18.161], [7.754, 5.031, 18.326], [0.727, 9.853, 18.75], [2.434, 1.92, 21.955], [5.888, 8.707, 18.041], [9.524, 1.966, 19.814], [2.432, 3.174, 23.538], [0.701, 0.7, 20.334], [0.709, 8.49, 20.216], [2.357, 2.06, 19.692], [5.934, 4.64, 22.145], [5.933, 7.165, 21.951], [5.763, 1.864, 19.778], [7.703, 6.032, 20.254], [9.807, 0.809, 18.226], [9.669, 8.708, 18.103], [7.684, 0.507, 22.436], [0.682, 5.759, 22.433], [1.895, 3.253, 17.918], [9.172, 3.535, 18.576], [7.682, 1.881, 23.905], [0.684, 0.51, 22.436], [9.496, 6.091, 18.38], [7.685, 5.756, 22.434], [9.436, 7.165, 21.951], [5.932, 8.422, 23.533], [2.434, 9.894, 22.146], [3.816, 9.493, 16.257], [10.051, 10.066, 14.13], [5.38, 5.969, 11.867], [7.747, 9.536, 15.351], [2.122, 8.373, 15.76], [5.555, 0.84, 18.098], [6.382, 3.629, 18.961], [5.7, 7.258, 15.702], [1.501, 4.29, 12.331], [7.808, 5.249, 16.298], [3.596, 1.74, 14.499], [5.973, 6.136, 18.3], [9.32, 5.501, 14.942], [9.266, 7.553, 14.436], [10.297, 2.117, 15.999], [7.743, 9.856, 17.774]]}, "structure_after_r2SCAN": {"cell_angstrom": [10.5, 10.5, 29.0], "elements": "Si O Si O O O O O O Si O O O O Si Si O Si O Si O O O O Si O Si Si O O Si O O Si Si Si O O O Si O Si O O O Si Si Si Si O O O O O O O O O O O Si Si O O Si O O Si O O O O Hf O O O O O O O O O O O Hf Hf Hf O Hf O O O O O Hf Hf O O Hf O Hf O O O Hf O O O O Hf Hf O O Hf O O O O Hf Hf O O Hf Hf O O Hf O O Hf O O O Hf Hf O O O Hf O Hf O Hf O O O Rb O Bi O O Rb Rb O Bi O Bi O Rb Bi", "tags": "1110101011001010111000011000011000001001101011011110011011100010000111001111212221121112122211122121222212112221222121112112111221111221122122221111111111111111", "positions_angstrom": [[4.733, 9.623, 10.576], [10.19, 1.189, 9.998], [2.252, 8.631, 12.079], [9.895, 1.526, 5.965], [3.65, 1.883, 12.336], [2.95, 8.216, 5.243], [3.469, 8.737, 11.003], [3.954, 6.67, 8.668], [9.154, 3.446, 10.987], [9.452, 1.897, 11.278], [7.539, 0.433, 5.196], [5.524, 9.154, 5.168], [1.414, 7.301, 11.589], [8.316, 4.594, 7.608], [7.494, 10.14, 11.409], [4.426, 3.384, 8.491], [1.711, 0.684, 14.282], [7.006, 5.248, 8.379], [2.064, 2.224, 10.234], [0.412, 2.685, 6.508], [1.203, 8.597, 7.154], [1.874, 0.763, 8.132], [1.94, 2.366, 6.091], [6.402, 6.738, 7.913], [8.718, 9.034, 14.021], [10.326, 4.081, 5.943], [7.068, 9.426, 5.638], [8.041, 10.284, 8.238], [0.317, 2.795, 8.137], [5.528, 8.563, 9.622], [0.63, 0.355, 13.157], [9.375, 7.399, 7.188], [2.1, 6.208, 6.737], [9.219, 7.242, 5.571], [4.06, 9.236, 5.897], [2.875, 1.327, 6.942], [0.024, 1.748, 12.504], [3.12, 4.274, 8.162], [8.546, 5.795, 5.246], [8.535, 4.969, 11.138], [5.882, 10.025, 11.652], [1.636, 7.568, 5.964], [8.149, 9.069, 12.416], [5.764, 4.244, 8.137], [7.443, 5.302, 9.934], [3.595, 1.862, 10.76], [8.265, 1.59, 6.073], [5.123, 7.727, 8.311], [0.545, 6.816, 10.317], [4.492, 3.063, 10.079], [7.75, 9.986, 9.787], [0.289, 7.352, 5.038], [3.415, 0.221, 5.898], [9.874, 5.872, 10.846], [1.238, 9.916, 11.969], [9.588, 9.929, 7.902], [7.849, 5.256, 12.52], [4.129, 0.508, 10.018], [8.085, 1.132, 11.682], [7.849, 1.303, 7.652], [10.303, 8.498, 7.952], [2.657, 5.803, 8.212], [1.514, 5.939, 9.344], [7.112, 9.356, 7.27], [8.732, 4.411, 6.064], [4.313, 8.902, 7.448], [8.168, 8.371, 5.036], [0.978, 1.7, 9.142], [2.978, 8.492, 13.46], [-0.012, 8.079, 9.489], [4.19, 2.051, 7.588], [7.878, 3.098, 5.572], [4.015, 10.092, 17.966], [0.35, 5.066, 16.162], [0.589, 6.179, 19.929], [2.822, 6.57, 15.286], [0.556, 4.527, 23.608], [3.99, 0.865, 19.912], [4.057, 4.527, 23.608], [0.557, 9.776, 23.608], [9.309, 2.118, 21.598], [4.005, 8.702, 19.526], [3.928, 3.358, 19.541], [7.557, 9.775, 23.607], [2.442, 4.77, 16.041], [4.435, 4.911, 18.404], [5.841, 7.723, 19.459], [4.058, 9.776, 23.608], [2.341, 7.431, 19.455], [5.808, 10.093, 21.788], [5.806, 2.12, 21.599], [9.308, 10.093, 21.787], [7.607, 8.805, 19.478], [4.119, 6.245, 19.972], [0.418, 4.852, 18.356], [2.306, 8.625, 23.179], [4.054, 7.336, 23.546], [4.304, 4.375, 16.527], [9.308, 3.376, 23.181], [0.557, 3.416, 19.798], [4.058, 5.961, 22.078], [7.559, 4.526, 23.609], [7.56, 7.334, 23.548], [4.059, 2.086, 23.555], [9.321, 7.647, 19.487], [2.307, 4.845, 21.79], [2.235, 0.785, 17.929], [2.418, 3.35, 14.591], [9.308, 4.84, 21.786], [5.808, 3.376, 23.182], [9.308, 8.625, 23.179], [7.542, 1.306, 19.827], [0.557, 7.334, 23.552], [4.059, 0.714, 22.082], [2.302, 7.371, 21.594], [2.419, 5.861, 18.054], [0.558, 2.085, 23.554], [2.119, 8.669, 17.788], [7.638, 5.224, 18.0], [0.615, 10.05, 18.399], [2.309, 2.123, 21.6], [5.744, 8.928, 17.722], [9.402, 2.157, 19.467], [2.307, 3.378, 23.183], [0.578, 0.892, 19.979], [0.604, 8.691, 19.857], [2.238, 2.26, 19.365], [5.809, 4.843, 21.79], [5.808, 7.369, 21.596], [5.644, 2.073, 19.429], [7.589, 6.236, 19.897], [9.698, 0.997, 17.88], [9.55, 8.896, 17.756], [7.559, 0.711, 22.081], [0.557, 5.963, 22.078], [1.81, 3.433, 17.623], [9.047, 3.725, 18.236], [7.557, 2.084, 23.55], [0.559, 0.713, 22.082], [9.386, 6.279, 18.025], [7.56, 5.96, 22.079], [9.311, 7.368, 21.596], [5.807, 8.626, 23.178], [2.308, 10.097, 21.791], [3.671, 9.792, 15.919], [9.912, 10.172, 13.954], [5.4, 6.304, 11.941], [7.635, 9.421, 15.117], [2.035, 8.501, 15.461], [5.39, 1.085, 17.728], [6.27, 3.83, 18.64], [5.552, 7.445, 15.424], [1.613, 4.273, 12.237], [7.688, 5.442, 15.964], [3.564, 1.61, 14.549], [5.86, 6.338, 17.961], [9.268, 5.56, 14.685], [9.446, 7.611, 14.249], [10.209, 2.281, 15.688], [7.642, 10.028, 17.486]]}, "run_times": ["melt and quench of 2 cells with the learned potential PET-MAD, 64 runs (160 atoms): 1,852 to 6,949 s each on 4 vCPUs (AMD EPYC, Intel Xeon).", "r²SCAN relaxation, 125 runs (160 atoms): 99 to 931 s each on 16 vCPUs (AMD EPYC, Intel Xeon).", "HSE06 single point, 3 runs (160 atoms): 389 to 431 s each on 16 vCPUs (AMD EPYC)."]}